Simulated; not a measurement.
{"formula": "Am3NbO6", "space_group": "P2_1/c", "property": "relaxed structure and formation energy", "method": {"name": "r²SCAN", "program": "dft", "known_error": "On compounds of Pa to Cm in our tests, with or without rVV10, it missed over 50 measured formation enthalpies by 0.07 to 0.08 eV per atom and 147 volumes by 2.2% on average."}, "notes": ["DFT took every step of the relaxation. No distortion of lower symmetry was looked for, except any that an order of spins or orbitals brings, so the crystal may be unstable against one.", "The values with spin–orbit coupling rest on a further run, with no atom moved and the spins started along c. All the others leave it out. With Pa to Cm we haven't tested the coupling's effect on the formation energy against measurement, and it can differ much between functionals and between programs.", "The hull is built from a list of measured and predicted phases of these elements, in the same method. Most of those were relaxed by a learned potential and then loosely by DFT, which in a few left the potential's cell as it was.", "In our tests the cohesive energies of 22 transition metals missed by 0.4 eV per atom on average, and a compound carries its elements' errors in proportion.", "In our tests the cohesive energies of Th to Cm missed by up to 1 eV per atom.", "The density takes Am's mass number as 243.", "A label such as Am1 counts that element's sites, in the structure's order.", "The formation energy is relative to distorted double hcp Am (antiferromagnetic in r²SCAN, unlike the real metal), bcc Nb and O₂ molecules.", "Our list of phases has no other structure of this formula, so none was compared.", "Nearly all the compounds of Am from which the hull is built are copies of like elements' compounds, so a missing competing phase is likelier than usual.", "A partly filled 5f shell has several states in r²SCAN, and a calculation can end in one that is up to 0.1 eV per atom above the lowest, with another gap and another ranking of the magnetic orders. In our tests against measurement, r²SCAN bound trivalent americium too weakly, by about 0.8 eV for each Am atom, and tetravalent by 0.4. So it can make americium divalent where it really isn't.", "The moments on americium are the spins alone, without the orbital moment. In trivalent americium, the usual kind, the orbital moment cancels the spin, so americium may really have no moment.", "Americium has no stable isotope, so this crystal is radioactive.", "Its gap is called direct or indirect in the zone of the magnetic cell, which is twice as large as the crystal's primitive cell and folds its bands. r²SCAN puts the filled 5f levels of americium too high and the empty ones too low, so the real gap may be much wider than r²SCAN's, as it was by 1.5 to 2 eV in our tests of three dioxides.", "Its band edges weren't searched for again with spin–orbit coupling, so its gap with that may be too wide. Its two gaps alone don't show whether spin–orbit coupling has inverted the bands.", "With spin–orbit coupling a gap in r²SCAN is usually too narrow, unless the bands are inverted, so it needn't be nearer the real one than the gap without.", "r²SCAN can choose the wrong magnetic order, or give one to a crystal that really has none."], "structure": {"cell": {"a": 5.812, "b": 5.98, "c": 10.072, "beta": 124.21}, "sites": [["Am", "2a", 0, 0, 0], ["Am", "4e", 0.2713, 0.0578, 0.7497], ["Nb", "2d", 0.5, 0, 0.5], ["O", "4e", 0.1549, 0.0405, 0.2751], ["O", "4e", 0.2877, 0.6853, 0.0634], ["O", "4e", 0.3946, 0.2215, 0.0682]], "relaxed_in": "r²SCAN", "before_relaxation": {"source": "a guess, made by putting other elements into another crystal's structure, with its cell estimated from like compounds, by learned potentials and a fit to DFT's volumes", "space_group": "P2_1/c", "cell": {"a": 5.762, "b": 6.036, "c": 10.115, "beta": 124.69}, "sites": [["Am", "2a", 0, 0, 0], ["Am", "4e", 0.2642, 0.0569, 0.746], ["Nb", "2d", 0.5, 0, 0.5], ["O", "4e", 0.153, 0.0526, 0.2727], ["O", "4e", 0.2721, 0.68, 0.0558], ["O", "4e", 0.3985, 0.2223, 0.0722]]}}, "values": {"formation_energy_eV_per_atom": -3.083, "energy_above_hull_meV_per_atom": 11, "cohesive_energy_eV_per_atom": 6.12, "band_gap_eV": 0.27, "gap_is_direct": false, "least_direct_gap_eV": 0.28, "density_g_per_cm3": 10.53, "volume_Å3_per_atom": 14.48, "magnetic_order": "antiferromagnetic", "kind_of_order_is_decided_in_this_method": true, "net_moment_μB_per_formula_unit": 0.0, "formation_energy_with_spin_orbit_eV_per_atom": -3.082, "band_gap_with_spin_orbit_eV": 0.07, "dimensions_of_bonding": 3, "is_polar": false, "nearest_neighbours_Å": {"Nb–O": 2.01, "Am–O": 2.35}, "neighbours": {"Am1": "6 O (2 at 2.35, 2 at 2.39 and 2 at 2.40 Å) [AmO₆ octahedron, angles 86 to 94°]", "Am2": "8 O (6 at 2.42 to 2.66 and 2 at 3.03 to 3.09 Å) [1 more O at 3.53 Å]", "Nb": "6 O (2 at 2.01, 2 at 2.02 and 2 at 2.03 Å) [NbO₆ octahedron]", "O1": "1 Nb at 2.03 Å and 3 Am (1 at 2.40, 1 at 2.42 and 1 at 2.55 Å)", "O2": "1 Nb at 2.01 Å and 4 Am (3 at 2.35 to 2.65 and 1 at 3.09 Å)", "O3": "1 Nb at 2.02 Å and 4 Am (3 at 2.39 to 2.66 and 1 at 3.03 Å)"}, "shortest_distances_of_other_pairs_Å": {"Am–Am": 3.37, "Am–Nb": 3.37}, "lowest_mixture_of_other_formulas": [{"formula": "Am3NbO7", "space_group": "Cmcm", "share_of_atoms": 0.66, "formation_energy_eV_per_atom": -3.226, "structure_is_by_analogy": true}, {"formula": "Am2O3", "space_group": "Ia-3", "share_of_atoms": 0.3, "formation_energy_eV_per_atom": -3.215}, {"formula": "Nb", "share_of_atoms": 0.04}], "energy_above_that_mixture_meV_per_atom": 11}, "notes_on_the_results": {"notes": ["Through its 6 O, Am1 shares faces with 2 Am, edges with 4 Am, and corners with 2 Am (Am–O–Am 111°) and 6 Nb. Through its 8 O, Am2 shares faces with 1 Am and 1 Nb, edges with 6 Am and 2 Nb, and corners with 7 Am and 1 Nb. Through its 6 O, Nb shares faces with 2 Am, edges with 4 Am, and corners with 8 Am.", "The relaxed crystal is itself among the listed phases, one built by analogy with a form of Eu₃NbO₆."]}, "run_times": {"relaxation_and_ground_state": ["r²SCAN single point (20 atoms, 36 k-points, spin-polarised): 2.3 min on 4 vCPUs (Intel Xeon).", "r²SCAN single point, 25 runs (spin-polarised): from 19 s to 6.6 min (both of those: 20 atoms, 48 k-points, light settings) on 16 vCPUs, summing to 33 min.", "r²SCAN relaxation, 2 runs (72 k-points, spin-polarised, 7 steps): 3.1 min (20 atoms) and 13 min (40 atoms) on 16 vCPUs (Intel Xeon).", "r²SCAN single point with band energies, 3 runs (40 atoms, spin-polarised): from 3.9 min (24 k-points, bands at 15 k-points) to 13 min (72 k-points, bands at 95 k-points) on 16 vCPUs (Intel Xeon), summing to 21 min.", "r²SCAN+SOC single point with band energies (40 atoms, 24 k-points, bands at 15 k-points): 32 min on 16 vCPUs (Intel Xeon).", "Together these used 27 vCPU-hours."]}}